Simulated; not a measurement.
{"material": "amorphous SiO₂/largely crystalline HfO₂ with an oxide layer of 75% Mg and 25% Ta", "family": "dipole layers between amorphous silica and largely crystalline hafnia", "design": {"dopant": "Mg", "codopant": "Ta", "share": 25}, "added_cations_1e14_per_cm2": {"Mg": 5.44, "Ta": 1.81}, "method": "Learned potentials made this structure. NEP89 quenched the two films, and PET-MAD relaxed them, and then, with every mass set to 25 u, melted the middle of the stack at 5000 K, held it at 3200 K for 4.5 ps, cooled it to 1400 K in 9 ps and then to 100 K, and relaxed it. r²SCAN at 500 eV (PAW, Γ point, dipole correction) then relaxed it for up to 12 steps, towards 0.12 eV/Å. Atoms tagged 0 stayed where the potentials put them, and those tagged 2 moved as one body. The undoped stacks' and crystalline oxides' values were calculated beforehand in the DFT code, with the same PAW files. A threshold shift is the vacuum step of a blank, which is the same stack with a layer of HfO₂, less this stack's.", "check_against_measurements": "This method missed its check: for six elements, differences between mean shifts were 0.32 V off, where 0.25 was allowed and predicting no change gives 0.44. That supports a large change's direction, and not its size. The other quantities are unchecked.", "limits": "There is no silicon channel, gate metal or fixed charge, and the layer was put at the interface by hand. The potentials have no explicit long-range electrostatics. PET-MAD's energies favour large dipoles more than r²SCAN's do, so it probably exaggerates differences between layers. The slab's free faces can set its gap. The melt's height is fixed by an assumed volume for each oxide, which the added thickness mostly repeats.", "note": "This is one small glass. Its step scatters from glass to glass by 0.6 to 1.2 V, depending on the layer, so only the mean of many is a prediction. A state's shares are as the DFT code divides it among the atoms, and another division would give other shares.", "zero_of_the_shifts": "The blank only adds HfO₂ to HfO₂, which should shift nothing, yet its vacuum step lies 0.26 ± 0.05 V from that of the stack with no layer, for an unknown cause. So the zero of these shifts is unsure by about that much, and those from the blank were mostly more negative than the measured ones.", "threshold_shift_of_all_cells_V": {"mean": -0.267, "standard_error": 0.081, "cells": 128, "mean_from_the_stack_with_no_layer": -0.003}, "r2SCAN": {"vacuum_step_hafnia_less_silica_eV": -0.949, "slab_gap_eV": 3.426, "highest_filled_state_shares": {"O": 0.95, "Si": 0.04, "Hf": 0.0, "Mg": 0.01, "Ta": 0.0}, "lowest_empty_state_shares": {"O": 0.34, "Si": 0.0, "Hf": 0.08, "Mg": 0.0, "Ta": 0.57}, "threshold_shift_V": -0.416, "largest_force_left_eV_per_angstrom": 0.283, "dopants": {"Mg": {"effective_coordination_number": 4.45, "oxygen_bond_angstrom": 2.021, "share_of_its_oxygens_on_Si": 0.6, "share_of_its_oxygens_on_Hf": 0.6}, "Ta": {"effective_coordination_number": 5.19, "oxygen_bond_angstrom": 1.944, "share_of_its_oxygens_on_Si": 0.1, "share_of_its_oxygens_on_Hf": 0.8}}, "Si_O_Si_bridges": 37, "oxygens_on_one_Si": 22, "O_O_bonds": 0}, "structure_from_the_learned_potentials": {"cell_angstrom": [10.5, 10.5, 28.0], "elements": "O O O O O Si Si O Si Si Si Si O O O O O O Si O O O Si O Si Si O Si Si O O O O O O Si O O O O Si O O O O Si Si Si O O O Si Si Si O O O O O O O Si O O O Si O O Si Si O O Hf O O O Hf Hf O O O O Hf O O Hf O O Hf O Hf O O O Hf O O O O O Hf Hf O O O O O O O Hf O O O O O O O Hf Hf Hf Hf O O O O O Hf O O Hf Hf O O Hf Hf O O Hf Hf O Hf Hf O O O O O Mg O Mg Mg Mg O O Ta O O O Mg O Ta O Mg", "tags": "0001110111010010110000111011001110100011000101001010110000100111100011111221121121211121112222111222211222222112111211222111222222121121121112211111111111111111111", "positions_angstrom": [[0.65, 7.372, 8.49], [7.923, 1.244, 8.719], [8.606, 9.774, 5.706], [9.755, 1.971, 12.411], [2.687, 8.793, 10.369], [7.834, 5.617, 9.663], [7.054, 9.508, 6.149], [6.617, 5.949, 10.696], [8.592, 2.729, 8.989], [5.469, 5.162, 11.562], [3.577, 5.791, 7.081], [8.123, 6.424, 15.329], [9.646, 9.429, 8.014], [1.666, 3.479, 5.154], [9.341, 6.093, 9.978], [0.365, 2.667, 7.252], [2.138, 3.275, 10.121], [4.224, 4.753, 10.617], [6.63, 6.561, 6.884], [2.725, 1.775, 6.776], [2.504, 6.864, 6.482], [7.392, 6.573, 8.329], [9.767, 2.961, 13.779], [4.68, 1.837, 13.126], [10.277, 9.846, 16.654], [6.426, 0.661, 8.456], [5.402, 0.512, 9.672], [3.254, 1.107, 12.841], [10.016, 9.482, 6.446], [9.395, 3.806, 5.381], [9.952, 1.899, 9.543], [8.061, 3.931, 9.976], [7.014, 5.46, 14.534], [0.58, 0.2, 6.262], [7.182, 1.062, 12.332], [1.262, 1.297, 7.265], [8.175, 3.65, 7.694], [7.003, 2.709, 5.455], [8.826, 10.37, 10.658], [1.862, 1.9, 13.103], [0.353, 3.848, 6.105], [1.536, 0.612, 8.694], [5.041, 6.431, 7.173], [4.84, 5.862, 12.846], [3.737, 4.37, 6.335], [6.823, 3.964, 13.833], [5.783, 1.675, 5.764], [3.136, 2.977, 5.77], [0.088, 4.351, 13.874], [4.432, 2.27, 5.037], [3.423, 0.72, 11.34], [7.929, 3.869, 6.108], [2.684, 4.747, 9.973], [1.412, 9.052, 11.244], [6.676, 9.743, 7.722], [6.801, 7.912, 5.979], [5.627, 1.62, 7.399], [6.175, 0.134, 5.322], [3.076, 4.294, 18.903], [0.434, 5.36, 6.722], [0.163, 8.031, 6.029], [10.03, 0.098, 9.484], [0.668, 10.47, 10.772], [9.27, 8.895, 15.831], [6.36, 3.932, 12.268], [0.928, 6.899, 6.935], [2.892, 5.455, 8.512], [7.207, 5.324, 5.997], [8.674, 0.603, 12.134], [0.334, 6.733, 9.968], [1.49, 5.752, 10.545], [6.971, 1.608, 15.89], [10.246, 8.51, 14.003], [1.417, 0.177, 20.95], [10.161, 8.282, 22.96], [10.18, 4.103, 19.058], [10.166, 2.494, 17.687], [3.164, 1.594, 21.434], [4.385, 7.617, 14.612], [10.38, 1.509, 19.306], [6.666, 0.224, 22.905], [3.215, 8.751, 16.512], [10.162, 6.842, 21.437], [8.245, 3.443, 17.821], [4.712, 1.121, 17.272], [6.641, 2.357, 17.649], [4.913, 7.957, 21.146], [1.219, 3.913, 17.07], [3.154, 2.715, 17.639], [3.068, 9.512, 19.074], [4.914, 9.43, 22.535], [8.424, 5.429, 20.951], [3.163, 0.225, 22.906], [8.41, 7.955, 21.149], [1.675, 1.327, 15.115], [3.254, 1.501, 19.291], [5.922, 10.003, 15.141], [6.66, 8.283, 22.963], [4.913, 2.708, 21.143], [6.665, 5.473, 22.906], [4.914, 4.18, 22.534], [1.283, 5.242, 18.844], [0.878, 9.969, 15.394], [10.166, 5.474, 22.91], [3.164, 5.475, 22.908], [3.164, 8.285, 22.961], [8.425, 0.177, 20.951], [1.416, 5.427, 20.951], [10.166, 0.223, 22.908], [0.96, 5.438, 15.363], [3.126, 6.83, 19.194], [8.414, 2.706, 21.148], [4.795, 6.315, 16.865], [10.152, 6.618, 19.274], [9.354, 0.622, 16.974], [1.413, 7.955, 21.15], [1.54, 1.382, 17.231], [5.4, 8.37, 16.164], [3.162, 6.845, 21.435], [6.661, 6.844, 21.437], [1.414, 9.43, 22.536], [3.329, 2.377, 15.623], [5.177, 3.687, 17.786], [2.785, 5.022, 14.973], [4.918, 0.181, 20.95], [10.166, 3.033, 22.958], [8.414, 9.429, 22.536], [6.662, 3.034, 22.959], [1.416, 2.706, 21.146], [1.416, 4.179, 22.535], [8.636, 5.428, 18.696], [3.166, 3.033, 22.96], [6.728, 6.077, 19.104], [4.604, 5.637, 14.794], [6.663, 1.596, 21.435], [1.415, 6.542, 17.248], [1.211, 7.295, 14.71], [8.417, 4.179, 22.535], [4.822, 5.509, 18.678], [6.402, 1.209, 19.256], [5.097, 1.403, 15.051], [10.165, 1.592, 21.434], [4.915, 5.43, 20.949], [8.2, 3.204, 14.055], [0.65, 9.25, 17.925], [8.99, 5.761, 16.568], [3.285, 0.135, 14.224], [1.026, 2.039, 11.036], [5.546, 9.103, 18.122], [5.545, 1.308, 11.425], [3.315, 10.451, 9.594], [1.456, 0.352, 19.036], [10.345, 2.159, 15.096], [5.575, 3.55, 14.799], [2.291, 8.142, 17.93], [9.037, 10.113, 13.42], [1.463, 9.132, 12.877], [0.201, 7.951, 11.049], [7.928, 10.456, 15.239], [7.125, 7.522, 15.94], [4.771, 0.054, 18.928], [9.102, 6.898, 14.133], [2.729, 8.636, 14.389]]}, "structure_after_r2SCAN": {"cell_angstrom": [10.5, 10.5, 28.0], "elements": "O O O O O Si Si O Si Si Si Si O O O O O O Si O O O Si O Si Si O Si Si O O O O O O Si O O O O Si O O O O Si Si Si O O O Si Si Si O O O O O O O Si O O O Si O O Si Si O O Hf O O O Hf Hf O O O O Hf O O Hf O O Hf O Hf O O O Hf O O O O O Hf Hf O O O O O O O Hf O O O O O O O Hf Hf Hf Hf O O O O O Hf O O Hf Hf O O Hf Hf O O Hf Hf O Hf Hf O O O O O Mg O Mg Mg Mg O O Ta O O O Mg O Ta O Mg", "tags": "0001110111010010110000111011001110100011000101001010110000100111100011111221121121211121112222111222211222222112111211222111222222121121121112211111111111111111111", "positions_angstrom": [[0.65, 7.372, 8.49], [7.923, 1.244, 8.719], [8.606, 9.774, 5.706], [9.421, 1.902, 12.375], [2.558, 8.722, 10.32], [7.806, 5.568, 9.633], [7.054, 9.508, 6.149], [6.577, 5.906, 10.648], [8.596, 2.737, 8.987], [5.397, 5.1, 11.451], [3.577, 5.791, 7.081], [7.908, 6.421, 15.133], [9.646, 9.429, 8.014], [1.666, 3.479, 5.154], [9.354, 5.935, 9.863], [0.365, 2.667, 7.252], [2.102, 3.22, 9.819], [4.213, 4.565, 10.501], [6.63, 6.561, 6.884], [2.725, 1.775, 6.776], [2.504, 6.864, 6.482], [7.392, 6.573, 8.329], [9.572, 2.936, 13.656], [4.361, 1.893, 12.871], [10.042, 9.775, 16.46], [6.426, 0.661, 8.456], [5.404, 0.578, 9.694], [2.966, 1.115, 12.626], [10.016, 9.482, 6.446], [9.395, 3.806, 5.381], [9.9, 1.828, 9.506], [7.97, 3.873, 9.976], [6.765, 5.444, 14.393], [0.58, 0.2, 6.262], [6.88, 1.042, 12.451], [1.262, 1.297, 7.265], [8.175, 3.65, 7.694], [7.003, 2.709, 5.455], [8.473, 10.376, 10.661], [1.584, 1.876, 12.968], [0.353, 3.848, 6.105], [1.536, 0.612, 8.694], [5.041, 6.431, 7.173], [4.696, 5.808, 12.676], [3.737, 4.37, 6.335], [6.651, 3.928, 13.747], [5.783, 1.675, 5.764], [3.136, 2.977, 5.77], [-0.106, 4.322, 13.677], [4.432, 2.27, 5.037], [2.968, 0.782, 11.09], [7.929, 3.869, 6.108], [2.659, 4.668, 9.896], [1.23, 8.981, 11.12], [6.676, 9.743, 7.722], [6.801, 7.912, 5.979], [5.627, 1.62, 7.399], [6.175, 0.134, 5.322], [2.837, 4.284, 18.676], [0.434, 5.36, 6.722], [0.163, 8.031, 6.029], [9.629, 0.033, 9.465], [0.354, 10.26, 10.551], [9.085, 8.757, 15.67], [6.233, 3.832, 12.153], [0.928, 6.899, 6.935], [2.892, 5.455, 8.512], [7.207, 5.324, 5.997], [8.374, 0.6, 12.158], [0.325, 6.621, 9.928], [1.486, 5.659, 10.522], [6.743, 1.533, 15.682], [10.034, 8.448, 13.808], [1.177, 0.174, 20.707], [9.921, 8.279, 22.717], [9.94, 4.09, 18.809], [9.925, 2.476, 17.43], [2.924, 1.591, 21.19], [4.163, 7.568, 14.408], [10.138, 1.502, 19.057], [6.425, 0.221, 22.662], [2.981, 8.733, 16.294], [9.922, 6.839, 21.193], [7.993, 3.437, 17.582], [4.485, 1.103, 17.03], [6.398, 2.347, 17.398], [4.672, 7.954, 20.903], [0.997, 3.905, 16.854], [2.92, 2.71, 17.401], [2.845, 9.51, 18.852], [4.673, 9.427, 22.292], [8.184, 5.426, 20.707], [2.923, 0.222, 22.663], [8.17, 7.952, 20.905], [1.457, 1.265, 14.92], [3.024, 1.501, 19.054], [5.672, 9.942, 14.949], [6.419, 8.28, 22.72], [4.673, 2.705, 20.9], [6.425, 5.47, 22.662], [4.673, 4.177, 22.29], [1.04, 5.23, 18.604], [0.648, 9.918, 15.211], [9.926, 5.47, 22.667], [2.923, 5.472, 22.665], [2.924, 8.282, 22.718], [8.184, 0.174, 20.707], [1.176, 5.424, 20.708], [9.925, 0.22, 22.665], [0.746, 5.404, 15.156], [2.902, 6.823, 18.971], [8.174, 2.703, 20.905], [4.566, 6.29, 16.654], [9.914, 6.6, 19.028], [9.109, 0.55, 16.744], [1.173, 7.952, 20.906], [1.319, 1.374, 17.024], [5.164, 8.332, 15.977], [2.922, 6.842, 21.192], [6.421, 6.841, 21.193], [1.174, 9.427, 22.292], [3.117, 2.318, 15.397], [4.94, 3.679, 17.555], [2.578, 4.969, 14.796], [4.678, 0.178, 20.707], [9.925, 3.03, 22.714], [8.174, 9.426, 22.292], [6.422, 3.031, 22.716], [1.176, 2.702, 20.903], [1.176, 4.176, 22.292], [8.397, 5.407, 18.454], [2.926, 3.03, 22.716], [6.488, 6.059, 18.878], [4.382, 5.605, 14.623], [6.422, 1.593, 21.191], [1.203, 6.539, 17.014], [1.009, 7.241, 14.46], [8.177, 4.176, 22.292], [4.586, 5.474, 18.466], [6.17, 1.221, 19.02], [4.879, 1.345, 14.784], [9.925, 1.589, 21.19], [4.674, 5.427, 20.706], [8.04, 3.254, 14.048], [0.425, 9.233, 17.741], [8.811, 5.734, 16.325], [3.102, 0.101, 13.974], [1.259, 1.683, 10.406], [5.324, 9.096, 17.912], [5.498, 1.712, 11.314], [3.321, 10.298, 9.496], [1.223, 0.354, 18.798], [10.161, 2.173, 14.993], [5.372, 3.482, 14.641], [2.063, 8.136, 17.724], [8.775, 10.038, 13.347], [1.245, 9.193, 12.732], [0.103, 7.776, 11.05], [7.68, 10.352, 15.112], [6.903, 7.502, 15.769], [4.539, 0.06, 18.69], [8.838, 6.872, 13.888], [2.519, 8.61, 14.19]]}, "run_times": ["melt and quench of 2 cells with the learned potential PET-MAD, 64 runs (163 atoms): 2,509 to 5,820 s each on 4 vCPUs (AMD EPYC, Intel Xeon).", "r²SCAN relaxation, 128 runs (163 atoms): 96 to 949 s each on 16 vCPUs (AMD EPYC, Intel Xeon).", "HSE06 single point, 4 runs (163 atoms): 372 to 1,101 s each on 16 vCPUs (AMD EPYC, Intel Xeon)."]}